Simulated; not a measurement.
{"formula": "Ca3Au4Sb2", "space_group": "C2/m", "property": "optical response and colour of a metal", "method": {"name": "r²SCAN", "program": "dft", "known_error": "In our tests on 21 metals, its reflectance near 633 nm missed the measured one by 4 percentage points in the median, but by 19 to 28 in copper, TiN and AuAl₂, and in an earlier test by 38 in VN."}, "notes": ["The spectrum is that of independent particles, without local fields or spin–orbit coupling. The free electrons' damping isn't calculated, but taken as 0.1 eV. The transitions between bands are smeared by 0.1 eV, and their lifetimes, which would smooth peaks and dips, are left out.", "A reflectance is a flat surface's at normal incidence, and the colour is that of its mirror reflection in daylight. They and ε are means over polarisations. The film is free-standing and has that mean ε, and the sunlight is AM1.5G. The sphere is far smaller than the wavelength, and a value for a range is a mean over photon energy.", "r²SCAN puts the filled d bands of Au too high, so any transitions from them begin too low, in a true metal by some tenths of an eV.", "The lowest plasmon is taken as the first energy at which ε₁ rises through zero with an ε₂ under 2, or under 5 if that zero is sharp. The strongest peak of energy loss can lie far higher. Over 8 eV ε₁ often grazes zero, so the plasmon can be many eV wide, and another zero could have counted. Its energy hasn't been tested against measurement."], "structure": {"cell": {"a": 11.281, "b": 4.608, "c": 9.093, "beta": 111.33}, "sites": [["Ca", "2a", 0, 0, 0], ["Ca", "4i", 0.3382, 0, 0.3308], ["Au", "4i", 0.0549, 0, 0.3907], ["Au", "4i", 0.2791, 0, 0.9437], ["Sb", "4i", 0.3884, 0, 0.7218]], "relaxed_in": "r²SCAN", "starting_structure": "a calculated one from the Alexandria database"}, "values": {"unscreened_plasma_energy_of_free_electrons_eV": 3.46, "least_unscreened_plasma_energy_over_polarisations_eV": 0.85, "polarisation_of_plasmon_and_onset": "in the direction in which the crystal conducts best", "lowest_plasmon_eV": 11.42, "interband_onset_eV": null, "reflectance_percent": {"450 nm": 54, "550 nm": 55, "633 nm": 52, "650 nm": 50}, "permittivity_at_633_nm": {"ε1": 12, "ε2": 25}, "interband_ε2": {"0.5 eV": 24, "0.75 eV": 13, "1 eV": 11, "1.25 eV": 9.8, "1.5 eV": 9.4, "2 eV": 26, "3 eV": 8.9, "5 eV": 6.9}, "colour_CIELAB": {"L*": 79, "a*": -3, "b*": 1, "C*": 3}, "sunlight_absorbed_by_an_opaque_piece_percent": 49, "daylight_through_a_10_nm_film_percent": 20, "width_of_hyperbolic_range_eV": 0.59, "absorption_of_a_small_sphere_in_water_um2_per_um3": {"400 to 700 nm": 18, "700 to 1350 nm": 6.1}, "mean_interband_ε2_from_800_to_2500_nm": 12}, "ground_state": {"method": "r²SCAN", "program": "dft", "energy_above_hull_meV_per_atom": 23, "magnetic_order": "none"}, "notes_on_the_results": {"notes": ["The free electrons' plasma energy is 3.46 eV (4.5 along b, 3.9 at 27° from c and 0.8 at 48° from a). The plasmon is given for light polarised in the direction in which the crystal conducts best. That polarisation's ε₁ first rises through zero at 1.11 eV, but with an ε₂ of 8.1 that is too damped to count as a plasmon. The lowest zero that is sharp, or has little loss, is the plasmon at 11.42 eV.", "Up to 8 eV, the mean ε₂ of the transitions between bands has local peaks of 26 at 2.1 eV and 7.9 at 4.2 eV. For light polarised in the direction in which the crystal conducts best, the ε₂ of the transitions between bands is already over 1 at 0.3 eV, the lowest energy that is looked at, so no onset is given. A clear window, in which it stays under 1 just above the plasmon, is looked for only where the plasmon lies under 5 eV.", "At 633 nm, by axis, ε is 5.7 + 17i at 25° from a, 7.9 + 27i along b and 23 + 30i at 47° from c. Depending on the polarisation, the reflectance runs from 44 to 56%, a contrast of 12 points.", "Between 0.5 and 5 eV, a small sphere of it in water absorbs with its most prominent peak at 3.32 eV, where its cross-section for each volume is 44 μm² per μm³ and ε is −0.85 + 4.2i for the polarisation that absorbs most. By 5 eV that cross-section has risen further, to 61. The sphere's plasmon needs ε₁ near −3.5 and a small ε₂.", "From 0.3 eV, the lowest energy that is looked at, to 0.89 eV the crystal is hyperbolic: ε₁ is negative for one polarisation and positive for another, and in both larger in size than ε₂. The loss matters least at 0.34 eV, where ε is −133 + 65i along b and 13 + 5.5i at 49° from a. Its upper end is set by the negative ε₁, and just beyond it ε is −9.8 + 9.9i along b."]}, "run_times": {"this_property": ["r²SCAN single point with independent-particle optics (9 atoms, 288 k-points, 144-point k-mesh for the optics, 146 bands, k·p interpolation between the k-points): 2.5 min on 4 vCPUs (AMD EPYC)."]}}